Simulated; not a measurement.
{"formula": "AgHgTeI", "space_group": "R3m", "property": "refractive index and optical absorption", "method": {"name": "r²SCAN with spin–orbit coupling, by independent particles, with the shift that would give HSE06's gap without the coupling, and without excitons, local fields or phonons", "program": "dft"}, "notes": ["Optical spectrum by independent particles, in the DFT code with r²SCAN and spin–orbit coupling, on the structure that r²SCAN+rVV10 relaxed, without excitons, local fields or phonons. Each transition is smeared by 0.1 eV, which limits how well an onset is placed.", "The remaining notes are on the crystal's structure and ground state.", "r²SCAN+rVV10 puts Cu's and Ag's filled d levels too high, so such a compound's gap is typically 0.6 to 1.1 eV too narrow, and can close.", "With spin–orbit coupling a gap in r²SCAN+rVV10 is usually too narrow, so it needn't be nearer the real one than the gap without."], "caution": "Some of these results are doubtful; see the notes after them.", "structure": {"cell": {"a": 4.625, "c": 22.645}, "sites": [["Ag", "3a", 0, 0, 0], ["Hg", "3a", 0, 0, 0.487], ["Te", "3a", 0, 0, 0.1207], ["I", "3a", 0, 0, 0.621]], "relaxed_in": "r²SCAN+rVV10", "starting_structure": "a calculated one from the Alexandria database"}, "values": {"refractive_index_at_589_nm": null, "onset_of_direct_absorption_at_1_per_μm_eV": null}, "ground_state": {"method": "r²SCAN+rVV10", "program": "dft", "energy_above_hull_meV_per_atom": 40, "magnetic_order": "none"}, "notes_on_the_results": {"notes": ["Since the unshifted direct gap with the coupling is so narrow, none of the figures in these notes is given as a value.", "Every transition is moved up by 0.43 eV, which without the coupling would make the least direct gap 0.68 eV, as in HSE06. The coupling narrows r²SCAN's least direct gap by 0.19 eV, to 0.05 eV, which the shift makes 0.49 eV. It narrows r²SCAN's band gap by 0.19 eV, and the same change turns the 0.68 eV in HSE06 into 0.48 eV.", "Averaged over polarisations, absorption reaches 1 per μm (10⁴ cm⁻¹) at 0.49 eV, which is at the band gap of 0.48 eV, and 10 per μm at 0.51 eV. At 589 nm (2.10 eV) it is 13 per μm.", "Some polarisation reaches 1 per μm at 0.49 eV, and at 0.72 eV all of them do, a spread of 0.23 eV. By axis, it is first reached at 0.49 eV across c and 0.72 eV along c.", "Up to 7 eV, the mean ε₂, smoothed by 0.1 eV, has peaks of 5.9 at 3.3 eV, 7.1 at 5.9 eV and 7.5 at 6.8 eV.", "With the ions held, the mean permittivity is 12.53 in the static limit, for a long-wave index of 3.54 and a birefringence of 1.314. At 589 nm the mean refractive index is 2.73 (2.73 across c and 2.76 along c), with a birefringence of 0.026. That photon's energy lies above the direct gap, so the index there is the real part of a complex one, and can change fast with the wavelength. The mean index rises by 0.1890 from 656 to 486 nm, for an Abbe number of 9.1, which doesn't count, since the crystal absorbs at or near those wavelengths.", "Sunlight (AM1.5G) offers 66.8 mA/cm² above the band gap of 0.48 eV, of which a film 500 nm thick on a mirror, with no reflection at its front, absorbs 66.5. With only the radiative loss of a perfect absorber with that gap, the film's efficiency would be 13.8%.", "Without the coupling, by the same functional and shift, absorption would reach 1 per μm at 0.68 eV, which is at its band gap of 0.68 eV; the spread between polarisations would be 0.27 eV; at 589 nm the absorption would be 12 per μm and the index 2.74; the film's efficiency would be 22.3%.", "The shift exceeds the unshifted direct gap with the coupling, so the strength of the absorption near the edge is uncertain. The coupling could be strong enough here to have inverted the bands, which this crystal's symmetry wouldn't show. If it has, this isn't an ordinary insulator's spectrum. With the coupling the unshifted direct gap is under 0.15 eV. In this sum one k-point at so narrow a gap stands for its whole cell of the mesh, or is missed, so the absorption near the edge and the permittivity can be out several times over."], "on_the_method": {"known_error": "Our tests don't cover a spectrum that fails its checks."}}, "run_times": {"this_property": ["r²SCAN single point, 2 runs (4 atoms): 4 s (64 k-points) and 7 s (256 k-points) on 4 vCPUs (Intel Xeon).", "r²SCAN single point with band energies, 3 runs (4 atoms, 196 k-points): from 9 s (bands at 3 k-points) to 21 s (bands at 98 k-points) on 4 vCPUs (Intel Xeon), summing to 40 s.", "HSE06 single point with band energies, 2 runs (4 atoms, 108 k-points): 15 s (bands at 1 k-point) and 27 s (bands at 3 k-points) on 16 vCPUs (Intel Xeon).", "HSE06 single point (4 atoms, 108 k-points): 12 s on 16 vCPUs (Intel Xeon).", "r²SCAN+SOC single point with band energies (4 atoms, 108 k-points, with a search for the band edges over many further k-points): 10 s on 16 vCPUs (Intel Xeon).", "r²SCAN+SOC ground state and band symmetries (4 atoms, 6×6×6 k-mesh): 34 s on 16 vCPUs (Intel Xeon).", "r²SCAN+SOC single point with independent-particle optics (4 atoms, 196 k-points, 12,544-point k-mesh for the optics, 122 bands): 7.6 min on 16 vCPUs (Intel Xeon).", "r²SCAN single point with independent-particle optics (4 atoms, 196 k-points, 12,544-point k-mesh for the optics, 61 bands): 1.7 min on 16 vCPUs (Intel Xeon).", "r²SCAN single point with independent-particle optics (4 atoms, 256 k-points, 61 bands, k·p interpolation between the k-points): 49 s on 4 vCPUs (Intel Xeon).", "Together these used 3.0 vCPU-hours."]}}